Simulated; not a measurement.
{"formula": "Y6SiSe5", "space_group": "C2/m", "property": "orbital make-up of the electronic states", "method": {"name": "r²SCAN, with Löwdin's projections of the states", "program": "our DFT code", "known_error": "In our tests on 61 crystals, our DFT code and VASP agreed within 0.05 eV on a centre and 1 point on a share nine times in ten, but another choice of orbitals often changes a share by 10 to 60% of itself, and typically moves a centre by 0.1 eV, or by 0.3 for an early metal's d and 0.7 for a metal's p."}, "notes": ["Our DFT code projects the states on free atoms' orbitals, made orthogonal by Löwdin's method, and our own script averages over energy, so counts and shares are approximate.", "A shell's centre is the mean energy of the middle 80% of its filled states, over all its element's atoms, and its marks are the means around their 10% and 90% points. Its count includes its share of the bonds, so a formally empty shell has one too.", "Energies are from the Fermi level, and states are counted down to −17 eV. A shell may have gaps between its marks, so its centre is a mean and needn't be a level. Weight in a distant band can pull a mark far out, and the centre too.", "Densities of states are of both spins, and are converged to about 5%, except beside narrow peaks and in dips. Those at the Fermi level are averaged over about 0.1 eV, so beside a steep edge they take in its tail.", "The rest of the states lies in shells that aren't named, such as most elements' outer s, or in no orbital, as between the atoms. Most metals' empty p shells aren't projected on, so their neighbours' counts and shares take in part of that weight.", "The d shell of Y is wide enough to take in part of the neighbours' states, so its weight in the filled states and at the Fermi level can be too high.", "These states are calculated without spin–orbit coupling, which would split Se 4p."], "structure": {"cell": {"a": 7.096, "b": 12.279, "c": 7.084, "beta": 109.44}, "sites": [["Y", "4i", 0.2382, 0, 0.7591], ["Y", "8j", 0.2393, 0.1596, 0.2406], ["Si", "2a", 0, 0, 0], ["Se", "2d", 0, 0.5, 0.5], ["Se", "4g", 0, 0.3339, 0], ["Se", "4h", 0, 0.1705, 0.5]], "relaxed_in": "r²SCAN", "starting_structure": "a calculated one from the Alexandria database"}, "values": {"filled_shells": {"Y 4d": {"electrons_per_atom": 2.1, "centre_eV": null, "lower_mark_eV": null, "upper_mark_eV": -0.4}, "Si 3p": {"electrons_per_atom": 3.2, "centre_eV": -2.34, "lower_mark_eV": -3.6, "upper_mark_eV": -2.1}, "Se 4p": {"electrons_per_atom": 4.6, "centre_eV": -5.0, "lower_mark_eV": -6.1, "upper_mark_eV": -4.0}}, "states_at_the_fermi_level_per_eV_per_atom": 0.39, "mean_states_per_eV_per_atom_in_ranges_from_the_fermi_level": {"−1.5 to 0 eV": 0.22, "−0.3 to 0 eV": 0.37, "0 to 0.3 eV": 0.4, "0 to 1.5 eV": 0.57}, "shares_at_the_fermi_level_percent": {"Y 4d": 85, "Se 4p": 7, "Si 3p": 2, "the rest": 6}, "states_at_the_fermi_level_per_eV_per_atom_of_its_element": {"Y 4d": 0.67, "Si 3p": 0.073, "Se 4p": 0.067}}, "ground_state": {"method": "r²SCAN", "program": "our DFT code", "energy_above_hull_meV_per_atom": 0, "magnetic_order": "none"}, "notes_on_the_results": {"notes": ["Part of Y 4d lies far down, among the s bands, which pull its lower mark down to −9.8 eV, and can pull its centre too, which comes out at −3.59 eV, so neither is given as a value.", "Within 1.5 eV of the Fermi level the density of states, per eV and atom and averaged over about 0.1 eV, is highest (0.87) at the upper end of that range. Within 1.5 eV of the Fermi level it is lowest (0.055) at the lower end of that range."]}, "run_times": {"this_property": ["Our DFT code, r²SCAN single point with density of states (12 atoms, 6×6×6 k-mesh, 1,210-point k-mesh for the density of states): 53 s on 16 vCPUs (AMD EPYC)."]}}